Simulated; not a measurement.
{"formula": "CsRbCa2Sb2", "space_group": "P4mm", "property": "Mössbauer parameters", "of": {"nucleus": "121Sb"}, "method": {"name": "r²SCAN+rVV10", "program": "dft", "known_error": "In our tests its isomer shifts missed 16 measured ones by 0.5 mm/s on average, and its quadrupole couplings missed 83 measured ones of various elements, three of them Sb's, by 10% in the median."}, "notes": ["The parameters are for atoms at rest. Velocities are for the γ ray of 37.13 keV. The coupling is eQVzz, for the ground level's tabulated quadrupole moment Q of −543 mb (Stone, IAEA, INDC(NDS)-0833, 2021). A site's number counts its element's sites in the structure's order.", "The isomer shift is against InSb, from the density at the nucleus by a straight line that is fitted to the measured shifts of 16 sites. In our tests that line put InSb itself at +0.47 mm/s, and not at zero. How well it ranks similar crystals hasn't been tested.", "Spin–orbit coupling is left out, which can move the gradients at and beside Sb. In our tests it moved some heavy elements' by next to nothing, and Bi's in Bi₂Se₃ by over half.", "The remaining notes are on the crystal's structure and ground state.", "The gap in r²SCAN+rVV10 is typically 20 to 30% too narrow, by our tests."], "structure": {"cell": {"a": 5.386, "c": 8.591}, "sites": [["Cs", "1a", 0, 0, 0], ["Rb", "1b", 0.5, 0.5, 0.2697], ["Ca", "2c", 0.5, 0, 0.6333], ["Sb", "1a", 0, 0, 0.4424], ["Sb", "1b", 0.5, 0.5, 0.8256]], "relaxed_in": "r²SCAN+rVV10", "starting_structure": "a calculated one from the Open Quantum Materials Database"}, "values": {"sites": {"Sb1": {"isomer_shift_mm_per_s": 1.3, "quadrupole_coupling_mm_per_s": -1.03, "Vzz_1e21_V_per_m2": 2.36, "asymmetry": 0, "Vzz_axis": "along c"}, "Sb2": {"isomer_shift_mm_per_s": 1.36, "quadrupole_coupling_mm_per_s": -2.33, "Vzz_1e21_V_per_m2": 5.31, "asymmetry": 0, "Vzz_axis": "along c"}}, "mean_isomer_shift_mm_per_s": 1.33}, "ground_state": {"method": "r²SCAN+rVV10", "program": "dft", "energy_above_hull_meV_per_atom": 4, "magnetic_order": "none"}, "notes_on_the_results": {"notes": ["By Löwdin's projections, Sb1's valence shell holds 1.63 s and 4.39 p electrons, of which the p orbital along the axis of Vzz holds 1.42 electrons, and the two across it 1.49 each on average; Sb2's valence shell holds 1.61 s and 4.30 p electrons, of which the p orbital along the axis of Vzz holds 1.44 electrons, and the two across it 1.43 each on average. These counts move charge from anions to cations, so they compare only between sites with like neighbours, and to about 0.03 electron. In our tests an imbalance of under 0.2 electron followed the gradient poorly. In a few test crystals an s electron was worth about −19 mm/s of shift, and a p electron +1."]}, "run_times": {"this_property": ["r²SCAN+rVV10 single point with electric field gradients (6 atoms, 150 k-points): 21 s on 4 vCPUs (Intel Xeon).", "r²SCAN+rVV10 single point (6 atoms, 150 k-points): 31 s on 4 vCPUs (Intel Xeon).", "Together these used 3.5 vCPU-minutes."]}}